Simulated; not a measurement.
{"fragment": "SiCl3CH3", "formula": "SiCH3Cl3", "face": "NiSi(010)", "about": "Part of a network of reactions for the thermal atomic layer deposition of NiSi on itself. The slab was cut from the crystal at rev-vdW-DF2's lattice (a = 5.156, b = 3.364, c = 5.600 Å), and is 6.7 Å thick, with its lowest 40% of atoms held and Ni and Si outermost. In rev-vdW-DF2 its surface energy is 16% above that of the lowest face that was tried, (111), at chemical potentials midway between those of the film's equilibria with its two neighbouring solids. In rev-vdW-DF2's tests of this slab with Cl, CO and an adatom, a finer k-mesh than the energies' moved an energy of adsorption by up to 0.01 eV (0.9%), a wider cell (where the site was the same) by 0.05 eV (3.9%), and more held layers by 0.03 eV (2.3%), where the percentages are of those energies' mean size. Large adsorbates in the wide cell also shift the top atoms sideways, by up to 0.5 Å, which those tests don't cover. ", "method": "Plane-wave PAW DFT. rev-vdW-DF2 made the structures and vibrations, from starts that learned potentials proposed, and r²SCAN+rVV10, optB88-vdW and RPBE are single points on those structures. optB88-vdW is close kin to rev-vdW-DF2, so their agreement shows little, and RPBE has no dispersion, so it binds large fragments too weakly. A star marks what is adsorbed. Each fragment is alone in its cell on a clean face, where a film that grows is crowded and rough. Energies are electronic, with no zero-point energy unless they say so. The slab is Ni40Si40, with its lowest 32 atoms held, in a cell of 1.16 nm² by 25 Å, with a dipole correction. Its k-mesh is 2×2 shifted for structures and 3×3 shifted for energies, which are extrapolated from a Gaussian smearing of 0.2 eV. Each energy had a search for lower electronic states. rev-vdW-DF2's also tested for a magnet, and the other methods have spin only where it found one. Free molecules and solids were relaxed in rev-vdW-DF2 too, in cells and meshes of their own, and each method has one cutoff for them and the slab. Atoms count as bonded within 1.22 times the sum of their covalent radii plus 0.1 Å, and hollows of different stacking aren't told apart. Wavenumbers are with the slab held still, so by the reduced mass the stretch of a bond to one of its atoms is too low, by up to about half where that atom is much the lighter.", "search": "The learned potential PET-MAD relaxed 112 starts, which were made by bringing the free molecule down onto the face, so a form that lies behind a barrier isn't among them. It then tried 96 changes to the lowest. Another learned potential relaxed 144 more starts. DFT relaxed 5 of the proposed structures.", "known_errors": ["Against 9 binding energies of H, O and small molecules on Ru, Rh and Ir, derived from measurements, the mean absolute error was 0.33 eV (29% of the mean size) in rev-vdW-DF2, 0.49 (43%) in r²SCAN+rVV10, 0.33 (29%) in optB88-vdW and 0.29 (25%) in RPBE. In rev-vdW-DF2, all of them were too strong. RPBE's error is mostly that of NH₃ and two alkanes, which it binds too weakly or not at all. In rev-vdW-DF2, 7 differences between them of over 0.2 eV (0.61 on average) were 25% off, and 100% had the right sign. So rev-vdW-DF2 missed our pass mark (0.2 eV and 25%, with differences under 50% off and 85% right in sign). Trends between faces are barely tested. No measured case had a halogen, a precursor or a large ligand, or was on Mo or a compound.", "A random 75 early fragments were searched again, about three times as hard and from another seed. In rev-vdW-DF2 that found a state over 0.1 eV lower (3% of a mean formation energy) in 6 of them, by at most 0.8 eV. The larger ones among them had had about 50 to 65 starts on PET-MAD, where later ones have 112."], "adsorption_energy_eV": {"reaction": "SiCl3CH3(g) → SiCl3CH3*", "rev-vdW-DF2": -0.43, "r²SCAN+rVV10": -0.49, "optB88-vdW": -0.53, "RPBE": 0.3, "range": "0.83 eV, 190% of their mean size (0.10 eV without RPBE)", "signs": "differ, but only by RPBE's"}, "formation_energy_eV": {"reaction": "CH4(g) + SiH4(g) + 3 HCl(g) → SiCl3CH3* + 4 H2(g)", "rev-vdW-DF2": -2.81, "r²SCAN+rVV10": -2.98, "optB88-vdW": -2.99, "RPBE": -1.66, "range": "1.33 eV, 51% of their mean size (0.18 eV without RPBE)", "signs": "agree"}, "desorption": {"about": "Whole, by detailed balance with an ideal gas, assuming that every collision sticks with no barrier, on 15 sites a nm². It may react sooner. The adsorbate's atoms vibrate harmonically on a rigid slab, with imaginary modes and those under 50 cm⁻¹ raised to that, which understates the entropy of what is loosely bound.", "°C": [200, 300, 400], "rev-vdW-DF2_zero_point_change_on_adsorbing_eV": 0.01, "free_energy_of_adsorption_at_10_Pa_eV": {"rev-vdW-DF2": [0.77, 1.01, 1.24], "r²SCAN+rVV10": [0.71, 0.95, 1.18], "optB88-vdW": [0.67, 0.91, 1.14]}, "log10_rate_constant_per_s": {"rev-vdW-DF2": [12.1, 12.7, 13.1], "r²SCAN+rVV10": [11.4, 12.1, 12.6], "optB88-vdW": [11.0, 11.8, 12.3], "range": [1.1, 0.9, 0.8]}, "unbound_at_this_structure_or_too_weakly_bound_for_a_rate_in": ["RPBE"]}, "in_rev-vdW-DF2": {"bonded": "no bond to the slab", "bonds_to_the_slab_Å": "none, and the nearest contact is 2.73 Å", "own_bonds_Å": {"C1–H2": 1.1, "C1–H3": 1.1, "C1–H4": 1.1, "C1–Si5": 1.84, "Si5–Cl6": 2.06, "Si5–Cl7": 2.05, "Si5–Cl8": 2.07}, "bader_charge_e": -0.04, "bader_charges_e": {"C1": -0.76, "H2": 0.04, "H3": 0.04, "H4": 0.05, "Si5": 2.82, "Cl6": -0.75, "Cl7": -0.73, "Cl8": -0.75}, "work_function_eV": {"clean": 5.01, "with_it": 4.75}, "largest_move_of_a_slab_atom_Å": 0.08, "wavenumbers_cm-1": "6i 21 27 36 41 47 148 152 163 206 207 217 418 523 553 737 788 791 1241 1386 1389 2921 3005 3037", "structure_Å": "C1 0.00 0.00 3.67; H2 0.09 -0.29 2.61; H3 0.91 0.54 3.97; H4 -0.10 -0.91 4.27; Si5 -1.48 1.08 3.89; Cl6 -3.20 0.13 3.26; Cl7 -1.73 1.63 5.85; Cl8 -1.29 2.82 2.78"}, "run_times": ["a search for a fragment's poses with the learned potential PET-MAD (88 atoms): 531 s on 16 vCPUs (Intel Xeon).", "relaxations with a learned potential, and not DFT (88 atoms): 23 s on one shared H100.", "rev-vdW-DF2 relaxation of a slab, 6 runs (80 to 88 atoms): 40 to 667 s each on 16 vCPUs (Intel Xeon).", "rev-vdW-DF2 single point on a slab, with a search for lower electronic states, 3 runs (80 to 88 atoms): 38 to 545 s each on 16 vCPUs (AMD EPYC, Intel Xeon).", "r²SCAN+rVV10 single point on a slab, with a search for lower electronic states, 2 runs (80 to 88 atoms): 281 to 477 s each on 16 vCPUs (AMD EPYC, Intel Xeon).", "optB88-vdW single point on a slab, with a search for lower electronic states, 2 runs (80 to 88 atoms): 35 to 62 s each on 16 vCPUs (AMD EPYC).", "RPBE single point on a slab, with a search for lower electronic states, 2 runs (80 to 88 atoms): 28 to 86 s each on 16 vCPUs (AMD EPYC, Intel Xeon).", "rev-vdW-DF2 force constants of an adsorbate by finite differences in the DFT code, 2 runs (88 atoms): 438 to 579 s each on 16 vCPUs (AMD EPYC)."]}